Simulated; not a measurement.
{"formula": "Rb2CuTaSe4", "space_group": "Fddd", "property": "phonon spectrum", "method": {"name": "harmonic phonons by finite displacements in r²SCAN+rVV10", "program": "The DFT code for the forces and phonopy 4.13 for the interpolation, with our own scripts for the force constants and sums", "known_error": "In our tests of r²SCAN on insulators without moments, the highest optical frequency at Γ, without any longitudinal shift, was typically 1.3% from the measured one (91 crystals) and the entropy at 298 K 1.2% (62), with nine in ten within about 6 and 4%, but one soft polar mode was 30% too low."}, "notes": ["The force constants are from frozen waves at 5 distinct wavevectors, on a superlattice that is at least 11 Å across.", "The LO–TO splitting is from Born charges and ε∞ found by perturbation theory with r²SCAN.", "The optical frequencies at Γ are without the shift of the longitudinal modes.", "The sums over the modes are given whether or not the crystal survives to each temperature, and leave out anharmonicity and thermal expansion.", "An instability between the calculated wavevectors could be missed, as could a weak one to a uniform strain.", "The Debye temperature is that of a Debye spectrum with the same mean frequency, and can lie far from the usual one, which rests on the sound waves.", "The dispersion's lines are in the reciprocal axes of the conventional cell, and run from Γ up to the wave that doubles the primitive cell. A point with * is interpolated, which is least sure for the lowest branches, and can make a real mode imaginary. At ζ = 0 the longitudinal modes have their shift for that direction.", "Wavevectors q are in the reciprocal axes of the conventional cell. After ≡ comes the shortest equivalent one.", "The values leave out spin–orbit coupling.", "The remaining notes are on the crystal's structure and ground state.", "r²SCAN+rVV10 puts Cu's and Ag's filled d levels too high, so such a compound's gap is typically 0.6 to 1.1 eV too narrow, and can close."], "values": {"has_imaginary_modes": false, "highest_frequency_cm-1": 296, "optical_frequencies_at_gamma_cm-1": [22, 22, 37, 40, 48, 57, 62, 64, 66, 66, 67, 67, 76, 77, 77, 77, 77, 78, 81, 85, 88, 99, 100, 101, 103, 106, 108, 134, 137, 159, 159, 161, 162, 163, 164, 176, 176, 258, 261, 280, 283, 285, 286, 288, 293], "highest_longitudinal_frequency_at_gamma_cm-1": 296, "frequencies_at_zone_boundary_cm-1": {"q = (0, 0, 1)": [9, 9, 19, 19, 33, 33, 39, 39, 60, 60, 64, 64, 66, 66, 74, 74, 75, 75, 81, 81, 84, 84, 86, 86, 101, 101, 103, 103, 105, 105, 136, 136, 159, 159, 162, 162, 164, 164, 176, 176, 259, 259, 281, 281, 287, 287, 292, 292], "q = (0, 1, 0)": [27, 27, 36, 36, 43, 43, 45, 45, 56, 56, 61, 61, 64, 64, 67, 67, 73, 73, 79, 79, 83, 83, 86, 86, 99, 99, 103, 103, 105, 105, 136, 136, 160, 160, 161, 161, 164, 164, 176, 176, 259, 259, 282, 282, 289, 289, 292, 292], "q = (1, 0, 0) ≡ (0, 1, 1)": [29, 29, 37, 37, 44, 44, 45, 45, 54, 54, 61, 61, 62, 62, 69, 69, 74, 74, 81, 81, 83, 83, 84, 84, 98, 98, 104, 104, 105, 105, 136, 136, 160, 160, 161, 161, 164, 164, 176, 176, 259, 259, 283, 283, 288, 288, 292, 292], "q = (1/2, 1/2, 1/2)": [36, 38, 39, 42, 48, 48, 49, 50, 51, 58, 60, 61, 64, 66, 68, 69, 73, 73, 78, 78, 82, 84, 92, 93, 98, 98, 111, 111, 111, 112, 112, 114, 163, 163, 164, 165, 167, 167, 178, 178, 260, 262, 285, 285, 286, 288, 288, 294]}, "dispersion_cm-1": {"(ζ, 0, 0)": {"ζ = 0": [0, 0, 0, 22, 22, 37, 40, 48, 57, 62, 65, 66, 66, 67, 67, 77, 77, 77, 77, 78, 81, 83, 85, 88, 99, 100, 101, 103, 106, 108, 134, 137, 159, 159, 161, 162, 163, 164, 176, 179, 258, 261, 283, 285, 286, 288, 293, 296], "ζ = 1/2*": [35, 36, 41, 43, 46, 47, 49, 50, 53, 58, 62, 62, 65, 66, 67, 68, 71, 73, 75, 81, 83, 85, 92, 93, 97, 98, 110, 111, 111, 111, 112, 114, 163, 163, 164, 165, 166, 167, 178, 178, 260, 262, 284, 284, 287, 287, 291, 293], "ζ = 1": [29, 29, 37, 37, 44, 44, 45, 45, 54, 54, 61, 61, 62, 62, 69, 69, 74, 74, 81, 81, 83, 83, 84, 84, 98, 98, 104, 104, 105, 105, 136, 136, 160, 160, 161, 161, 164, 164, 176, 176, 259, 259, 283, 283, 288, 288, 292, 292]}, "(0, ζ, 0)": {"ζ = 0": [0, 0, 0, 22, 22, 37, 40, 48, 58, 62, 64, 66, 66, 67, 67, 76, 77, 77, 77, 78, 81, 85, 87, 92, 99, 100, 101, 103, 106, 108, 134, 137, 159, 159, 161, 162, 163, 164, 176, 176, 258, 261, 280, 285, 286, 288, 292, 293], "ζ = 1/2*": [12, 22, 28, 31, 33, 38, 42, 43, 61, 62, 63, 63, 64, 65, 65, 72, 74, 74, 78, 82, 83, 84, 85, 90, 100, 100, 100, 103, 106, 107, 135, 137, 159, 159, 161, 162, 163, 164, 176, 176, 258, 260, 281, 284, 287, 290, 291, 292], "ζ = 1": [27, 27, 36, 36, 43, 43, 45, 45, 56, 56, 61, 61, 64, 64, 67, 67, 73, 73, 79, 79, 83, 83, 86, 86, 99, 99, 103, 103, 105, 105, 136, 136, 160, 160, 161, 161, 164, 164, 176, 176, 259, 259, 282, 282, 289, 289, 292, 292]}, "(0, 0, ζ)": {"ζ = 0": [0, 0, 0, 22, 22, 37, 40, 48, 57, 62, 64, 66, 67, 67, 74, 76, 77, 77, 77, 78, 81, 85, 85, 88, 99, 101, 101, 103, 106, 108, 134, 137, 159, 159, 162, 162, 163, 164, 176, 176, 258, 261, 280, 283, 285, 288, 292, 293], "ζ = 1/2*": [6, 6, 17, 21, 21, 38, 40, 44, 58, 61, 64, 65, 66, 67, 74, 75, 75, 77, 80, 81, 81, 85, 85, 87, 100, 101, 101, 104, 106, 106, 135, 137, 159, 159, 162, 162, 163, 164, 176, 176, 258, 260, 281, 282, 286, 288, 292, 293], "ζ = 1": [9, 9, 19, 19, 33, 33, 39, 39, 60, 60, 64, 64, 66, 66, 74, 74, 75, 75, 81, 81, 84, 84, 86, 86, 101, 101, 103, 103, 105, 105, 136, 136, 159, 159, 162, 162, 164, 164, 176, 176, 259, 259, 281, 281, 287, 287, 292, 292]}}, "density_of_states": {"bin_width_cm-1": 20, "percent_of_modes": [1, 8, 12, 21, 11, 12, 3, 1, 16, 0, 0, 0, 2, 2, 12]}, "mean_frequency_cm-1": 123, "mean_frequency_by_element_cm-1": {"Rb": 68, "Cu": 130, "Ta": 158, "Se": 141}, "debye_temperature_of_the_mean_frequency_K": 237, "widest_gap_cm-1": 79, "branch_groups": [{"branches": 32, "range_cm-1": [0, 137], "kinetic_energy_percent": {"Se": 43, "Rb": 37, "Ta": 11}}, {"branches": 6, "range_cm-1": [159, 167], "kinetic_energy_percent": {"Se": 63, "Cu": 34}}, {"branches": 2, "range_cm-1": [176, 179], "kinetic_energy_percent": {"Cu": 57, "Se": 40}}, {"branches": 2, "range_cm-1": [258, 262], "kinetic_energy_percent": {"Se": 98}}, {"branches": 6, "range_cm-1": [280, 296], "kinetic_energy_percent": {"Se": 60, "Ta": 38}}], "zero_point_energy_meV_per_atom": 22.9, "vibrational_free_energy_meV_per_atom": {"50 K": 21, "100 K": 14, "200 K": -15, "298 K": -55, "600 K": -222, "1000 K": -502}, "vibrational_entropy_J_per_K_mol_atoms": {"50 K": 8.8, "100 K": 19.7, "200 K": 34.4, "298 K": 43.8, "600 K": 60.8, "1000 K": 73.5}, "isochoric_heat_capacity_J_per_K_mol_atoms": {"50 K": 12.4, "100 K": 18.9, "200 K": 22.9, "298 K": 23.9, "600 K": 24.7, "1000 K": 24.8}, "isochoric_specific_heat_at_298_K_J_per_g_K": 0.262, "mean_on_site_force_constant_N_per_m": {"Rb": 24, "Cu": 75, "Ta": 387, "Se": 126}, "rms_displacement_along_one_axis_at_298_K_Å": {"Rb": 0.161, "Cu": 0.147, "Ta": 0.112, "Se": 0.143}, "rms_displacement_along_one_axis_at_0_K_Å": {"Rb": 0.056, "Cu": 0.053, "Ta": 0.034, "Se": 0.049}, "rms_displacement_by_axis_at_298_K_Å": {"Rb": {"a": 0.159, "b": 0.162, "c": 0.163}, "Cu": {"a": 0.108, "b": 0.159, "c": 0.166}, "Ta": {"a": 0.094, "b": 0.12, "c": 0.12}, "Se": {"a": 0.123, "b": 0.154, "c": 0.15}}}, "structure": {"origin_choice": 2, "cell": {"a": 5.737, "b": 13.816, "c": 24.436}, "sites": [["Rb", "16g", 0.125, 0.125, 0.4457], ["Cu", "8a", 0.125, 0.125, 0.125], ["Ta", "8b", 0.125, 0.125, 0.625], ["Se", "32h", 0.1198, 0.2747, 0.9314]], "relaxed_in": "r²SCAN+rVV10", "starting_structure": "a measured one from the Crystallography Open Database"}, "ground_state": {"method": "r²SCAN+rVV10", "program": "dft", "energy_above_hull_meV_per_atom": 0, "magnetic_order": "none"}, "notes_on_the_results": {"notes": ["The zone's boundary is listed only where a wave doubles the cell. The softest mode there has 44% of its kinetic energy on Se, 25% on Ta and 21% on Rb."]}, "run_times": {"this_property": ["r²SCAN+rVV10 single point, 60 runs: from 14 s (16 atoms, 96 k-points) to 74 s (32 atoms, 48 k-points) on 16 vCPUs (AMD EPYC), summing to 53 min.", "r²SCAN DFPT permittivity and Born charges with their ground state (16 atoms, 40 k-points, further k-points of its own for the field's response): 22 s on 16 vCPUs (AMD EPYC).", "phonopy, phonon spectrum and thermal properties from given force constants (16 atoms): 7 s on 4 vCPUs (AMD EPYC).", "phonopy, phonon density of states from given force constants (16 atoms): 4 s on 4 vCPUs (AMD EPYC).", "phonopy, phonon dispersion from given force constants (16 atoms): 4 s on 4 vCPUs (AMD EPYC).", "Together these used 14 vCPU-hours."]}}